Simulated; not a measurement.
{"formula": "GaP", "space_group": "F-43m", "property": "Raman spectrum", "method": {"name": "harmonic modes at Γ, from force constants, Born charges and Raman tensors by perturbation theory in r²SCAN, with Placzek's formula for a powder's areas at 532 nm and 300 K, off resonance", "program": "The DFT code, with our own scripts for the modes, their symmetries and their areas", "known_error": "In our tests on 40 insulators, half of 110 measured Raman lines were met within 1.4%, and nine in ten within 7%; the line of largest area was the one that is measured strongest in 8 of 10 crystals (whose spectra we took from memory), and no efficiency was set against a measured one."}, "notes": ["Stability away from Γ wasn't calculated.", "The remaining notes are on the crystal's structure and ground state.", "The gap in r²SCAN is typically 20 to 30% too narrow, by our tests."], "caution": "Some of these results are doubtful; see the notes after them.", "values": {"lines_allowed_by_symmetry": 1, "strongest_line_cm-1": 360, "strongest_line_percent_of_area": 100, "strongest_line_efficiency_1e-9_per_cm_per_sr": 610, "total_efficiency_1e-9_per_cm_per_sr": 610, "lines": [{"frequency_cm-1": 360, "symmetry": "T2", "area_percent_of_strongest": 100, "kinetic_energy_and_motion": "P 69%, Ga 31%"}], "optical_modes_by_where_symmetry_allows_them": {"Raman and infrared": "T2"}, "mean_electronic_permittivity": 9.36}, "measured": ["The measured highest Raman-active phonon that isn't an LO mode is 367 cm⁻¹, at 300 K, by Raman scattering (quoted by Samarasingha and Zollner, arXiv:2105.06662, 2021).", "A measured frequency includes anharmonicity, which a harmonic one leaves out, and a mode that the measurement doesn't see can lie higher.", "Measured: electronic permittivity 9.11 (300 K).", "Measured: electronic permittivity 9.08.", "Measured: electronic permittivity 9.1 (optical dielectric constant)."], "structure": {"cell": {"a": 5.451}, "sites": [["Ga", "4a", 0, 0, 0], ["P", "4c", 0.25, 0.25, 0.25]], "relaxed_in": "r²SCAN", "starting_structure": "a measured one from the Crystallography Open Database"}, "ground_state": {"method": "r²SCAN", "program": "dft", "energy_above_hull_meV_per_atom": 0, "magnetic_order": "none"}, "notes_on_the_results": {"notes": ["This crystal's measured lines, matched by symmetry and order, are from Samarasingha and Zollner (arXiv:2105.06662; at 300 K).", "With a least direct gap of only 2.36 eV in r²SCAN, the Raman strengths are rough, and in our test a gap of 1.2 eV gave ZnO the wrong strongest line. They grow fast as a gap narrows, so any error in the gap shows in them, and a laser of 2.33 eV that is near the real gap, or above it, gives other strengths, by resonance.", "Polar modes are given at their transverse frequencies, with only the Raman area that is scattered near those. Their longitudinal and oblique waves scatter at other frequencies, up to 397 cm⁻¹, and are left out of the lines, the total and the shares."]}, "run_times": {"this_property": ["r²SCAN DFPT Γ-point phonons, permittivity and Born charges with their ground state (2 atoms, 7×7×7 k-mesh, 8×8×8 k-mesh for the field's response in a reduced basis): 32 s on 4 vCPUs (Intel Xeon).", "r²SCAN DFPT Raman tensors and χ⁽²⁾ with their ground state (2 atoms, 6×6×6 k-mesh, 8×8×8 k-mesh for the field's response in a reduced basis): 2.0 min on 16 vCPUs (Intel Xeon).", "Together these used 35 vCPU-minutes."]}}